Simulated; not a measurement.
{"formula": "Tl5Sn3Br12", "space_group": "P-62m", "property": "electric field gradients and quadrupole couplings", "method": {"name": "r²SCAN+rVV10", "program": "dft", "known_error": "In our tests on 74 crystals, 83 quadrupole couplings of various elements lay typically 10% from the measured ones, and within 25% four times in five, though small ones can be far off."}, "notes": ["The gradients are for atoms at rest. Vzz is the tensor's principal value of largest size. A coupling is the size of eQVzz/h, for the isotope's tabulated quadrupole moment Q (Stone, IAEA, INDC(NDS)-0833, 2021). A site's number counts its element's sites in the structure's order.", "Spin–orbit coupling is left out, which can move the gradients at and beside Tl and Sn. In our tests it moved some heavy elements' by next to nothing, and Bi's in Bi₂Se₃ by over half.", "We haven't compared a gradient at Tl1 and Tl2 with measurement, so the known error doesn't cover it."], "caution": "Some of these results are doubtful; see the notes after them.", "structure": {"cell": {"a": 13.341, "c": 4.402}, "sites": [["Tl", "2c", "1/3", "2/3", 0], ["Tl", "3f", 0.287, 0, 0], ["Sn", "3g", 0.6728, 0, 0.5], ["Br", "3f", 0.53, 0, 0], ["Br", "3f", 0.8207, 0, 0], ["Br", "6k", 0.2007, 0.4512, 0.5]], "relaxed_in": "r²SCAN+rVV10", "starting_structure": "a calculated one from the Alexandria database"}, "values": {"sites": {"Tl1": {"Vzz_1e21_V_per_m2": -3.62, "asymmetry": 0.0}, "Tl2": {"Vzz_1e21_V_per_m2": 4.49, "asymmetry": 0.68}, "Sn": {"Vzz_1e21_V_per_m2": 3.41, "asymmetry": 0.86}, "Br1": {"Vzz_1e21_V_per_m2": -18.2, "asymmetry": 0.75, "Vzz_axis": "at right angles to c", "isotope": "79Br", "quadrupole_coupling_size_MHz": 136, "highest_NQR_line_MHz": 73.9}, "Br2": {"Vzz_1e21_V_per_m2": 13.2, "asymmetry": 0.63, "Vzz_axis": "along c", "isotope": "79Br", "quadrupole_coupling_size_MHz": 98.9, "highest_NQR_line_MHz": 52.6}, "Br3": {"Vzz_1e21_V_per_m2": 12.0, "asymmetry": 0.32, "Vzz_axis": "at right angles to c (towards a neighbouring Sn)", "isotope": "79Br", "quadrupole_coupling_size_MHz": 89.9, "highest_NQR_line_MHz": 45.7}}}, "ground_state": {"method": "r²SCAN+rVV10", "program": "dft", "energy_above_hull_meV_per_atom": 47, "magnetic_order": "none"}, "notes_on_the_results": {"notes": ["By Löwdin's projections, Br1's p orbital along the axis of Vzz holds 1.90 electrons, and the two across it 1.71 each on average; Br2's p orbital along the axis of Vzz holds 1.71 electrons, and the two across it 1.81 each on average; Br3's p orbital along the axis of Vzz holds 1.71 electrons, and the two across it 1.81 each on average. These counts move charge from anions to cations, so they compare only between sites with like neighbours, and to about 0.03 electron. In our tests an imbalance of under 0.2 electron followed the gradient poorly.", "At Tl1, Tl2 and Sn, a coarser mesh of k-points may change the gradient by up to a quarter, or by 0.04 × 10²¹ V/m² where it is small.", "Where the asymmetry is near 1, Vzz's sign and axis say little.", "The remaining notes are on the crystal's structure and ground state.", "In our runs, under 1% of the halogen-rich crystals that began from a measured structure were metals without moments. So the real crystal may distort, split its valences or take moments, and have a gap, though HSE06 seldom opened one in such a metal's own structure."]}, "run_times": {"this_property": ["r²SCAN+rVV10 single point with electric field gradients, 2 runs (20 atoms): 23 s (176 k-points) and 79 s (375 k-points) on 16 vCPUs.", "r²SCAN+rVV10 single point (20 atoms, 176 k-points): 48 s on 16 vCPUs (Intel Xeon).", "Together these used 40 vCPU-minutes."]}}